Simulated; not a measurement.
{"formula": "Zr3Ni2Si4", "space_group": "C2/m", "property": "optical response and colour of a metal", "method": {"name": "r²SCAN", "program": "dft", "known_error": "In our tests on 21 metals, its reflectance near 633 nm missed the measured one by 4 percentage points in the median, but by 19 to 28 in copper, TiN and AuAl₂, and in an earlier test by 38 in VN."}, "notes": ["The spectrum is that of independent particles, without local fields or spin–orbit coupling. The free electrons' damping isn't calculated, but taken as 0.1 eV. The transitions between bands are smeared by 0.1 eV, and their lifetimes, which would smooth peaks and dips, are left out.", "A reflectance is a flat surface's at normal incidence, and the colour is that of its mirror reflection in daylight. They and ε are means over polarisations. The film is free-standing and has that mean ε, and the sunlight is AM1.5G. The sphere is far smaller than the wavelength, and a value for a range is a mean over photon energy.", "The lowest plasmon is taken as the first energy at which ε₁ rises through zero with an ε₂ under 2, or under 5 if that zero is sharp. The strongest peak of energy loss can lie far higher. Over 8 eV ε₁ often grazes zero, so the plasmon can be many eV wide, and another zero could have counted. Its energy hasn't been tested against measurement."], "structure": {"cell": {"a": 9.692, "b": 3.919, "c": 7.666, "beta": 108.53}, "sites": [["Zr", "2a", 0, 0, 0], ["Zr", "4i", 0.3715, 0, 0.306], ["Ni", "4i", 0.3306, 0, 0.6672], ["Si", "4i", 0.0967, 0, 0.4178], ["Si", "4i", 0.2803, 0, 0.9305]], "relaxed_in": "r²SCAN", "starting_structure": "a calculated one from the Alexandria database"}, "values": {"unscreened_plasma_energy_of_free_electrons_eV": 2.7, "least_unscreened_plasma_energy_over_polarisations_eV": 2.46, "polarisation_of_plasmon_and_onset": "in the direction in which the crystal conducts best", "lowest_plasmon_eV": 18.43, "interband_onset_eV": null, "reflectance_percent": {"450 nm": 46, "550 nm": 49, "633 nm": 52, "650 nm": 51}, "permittivity_at_633_nm": {"ε1": 3.9, "ε2": 21}, "interband_ε2": {"0.5 eV": 61, "0.75 eV": 39, "1 eV": 30, "1.25 eV": 27, "1.5 eV": 26, "2 eV": 21, "3 eV": 14, "5 eV": 12}, "colour_CIELAB": {"L*": 76, "a*": 1, "b*": 4, "C*": 4}, "sunlight_absorbed_by_an_opaque_piece_percent": 46, "daylight_through_a_10_nm_film_percent": 25, "width_of_hyperbolic_range_eV": 0.0, "absorption_of_a_small_sphere_in_water_um2_per_um3": {"400 to 700 nm": 13, "700 to 1350 nm": 4.9}, "mean_interband_ε2_from_800_to_2500_nm": 35}, "ground_state": {"method": "r²SCAN", "program": "dft", "energy_above_hull_meV_per_atom": 27, "magnetic_order": "none"}, "notes_on_the_results": {"notes": ["The free electrons' plasma energy is 2.70 eV (3.1 at 33° from a, 2.5 at 14° from c and 2.5 along b). The plasmon is given for light polarised in the direction in which the crystal conducts best. That polarisation's ε₁ first rises through zero at 1.47 eV, but with an ε₂ of 20 that is too damped to count as a plasmon. The lowest zero that is sharp, or has little loss, is the plasmon at 18.43 eV.", "For light polarised in the direction in which the crystal conducts best, the ε₂ of the transitions between bands is already over 1 at 0.3 eV, the lowest energy that is looked at, so no onset is given. A clear window, in which it stays under 1 just above the plasmon, is looked for only where the plasmon lies under 5 eV.", "At 633 nm, depending on the polarisation, the reflectance runs from 47 to 55%, a contrast of 8 points.", "The absorption of a small sphere of it in water has no strong, clear peak between 0.5 and 5 eV, but rises to 39 μm² per μm³ by 5 eV. The sphere's plasmon needs ε₁ near −3.5 and a small ε₂.", "From 0.33 eV to 1.53 eV, ε₁ is negative for one polarisation and positive for another, and that is the widest of several such stretches. But to count as hyperbolic it has to be larger in size than ε₂ in both, and no such range is 0.05 eV wide. Within that stretch it comes nearest at 0.86 eV, where ε is −13 + 38i nearly perpendicular to the bc plane and 13 + 37i along b."]}, "run_times": {"this_property": ["r²SCAN single point with independent-particle optics (9 atoms, 480 k-points, 240-point k-mesh for the optics, 113 bands, k·p interpolation between the k-points): 2.2 min on 4 vCPUs (AMD EPYC)."]}}